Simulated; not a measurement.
{"formula": "MnAl3", "space_group": "Pnma", "property": "relaxed structure and formation energy", "method": {"name": "r²SCAN", "program": "dft", "known_error": "On magnetic metals in our tests, it missed measured formation enthalpies by 0.08 eV per atom and volumes by 2% on average. Its competing phases and elements may have used any of our builds. Put on one zero, their energies agreed within 0.13 meV per atom in nine of ten, but about one magnetic run in fifty ended in another state."}, "notes": ["A learned potential took the relaxation's first steps, and DFT finished it. No distortion of lower symmetry was looked for, except any that an order of spins or orbitals brings, so the crystal may be unstable against one.", "The hull is built from a list of measured and predicted phases of these elements, in the same method. Most of those were relaxed by a learned potential and then loosely by DFT, which in a few left the potential's cell as it was.", "In our tests the cohesive energies of 22 transition metals missed by 0.4 eV per atom on average, and a compound carries its elements' errors in proportion.", "The states at the Fermi level are averaged over about 0.1 eV.", "A label such as Al1 counts that element's sites, in the structure's order.", "The formation energy is relative to antiferromagnetic δ-Mn (lower in r²SCAN than its usual form) and fcc Al.", "r²SCAN can give a metal moments that are too large, or that the real one lacks, and can choose the wrong order."], "caution": "Some of these results are doubtful; see the notes after them.", "structure": {"cell": {"a": 5.053, "b": 8.784, "c": 5.362}, "sites": [["Mn", "4c", 0.1151, 0.25, 0.1243], ["Al", "4c", 0.5769, 0.25, 0.8858], ["Al", "8d", 0.2205, 0.5082, 0.8642]], "relaxed_in": "r²SCAN", "before_relaxation": {"source": "a calculated one from the Alexandria database", "space_group": "Pnma", "cell": {"a": 6.317, "b": 7.802, "c": 4.818}, "sites": [["Mn", "4c", 0.1306, 0.25, 0.1201], ["Al", "4c", 0.482, 0.25, 0.8804], ["Al", "8d", 0.1767, 0.5468, 0.8997]]}}, "values": {"formation_energy_eV_per_atom": -0.13, "energy_above_hull_meV_per_atom": 93, "cohesive_energy_eV_per_atom": 3.63, "band_gap_eV": 0.0, "states_at_fermi_level_per_eV_per_atom": 0.36, "unenhanced_sommerfeld_coefficient_mJ_per_K2_per_mol_of_atoms": 0.86, "density_g_per_cm3": 3.79, "volume_Å3_per_atom": 14.88, "magnetic_order": "ferromagnetic", "kind_of_order_is_decided_in_this_method": true, "net_moment_μB_per_formula_unit": 2.77, "dimensions_of_bonding": 3, "is_polar": false, "nearest_neighbours_Å": {"Mn–Al": 2.62}, "neighbours": {"Mn": "10 Al at 2.62 to 3.01 Å and 2 Mn at 2.86 Å [anticuboctahedron]", "Al1": "4 Mn at 2.63 to 3.01 Å and 8 Al at 2.71 to 2.92 Å [anticuboctahedron]", "Al2": "3 Mn (1 at 2.62 and 2 at 2.72 Å) and 9 Al at 2.67 to 3.18 Å"}, "lowest_mixture_of_other_formulas": [{"formula": "Mn3Al10", "space_group": "P6_3/mmc", "share_of_atoms": 0.867, "formation_energy_eV_per_atom": -0.214, "structure_is_from": "the Materials Project"}, {"formula": "Mn3Al5", "space_group": "I4/mmm", "share_of_atoms": 0.133, "formation_energy_eV_per_atom": -0.283, "structure_is_from": "Alexandria"}], "energy_above_that_mixture_meV_per_atom": 93}, "measured": ["Measured on MnAl3 (phase not stated): band gap 0 eV (metallic, no gap).", "Measured on MnAl3 (phase not stated): density 3.896 g/cm³ (X-ray).", "Measured on MnAl3 (phase not stated): formation enthalpy -15.3 kcal/mol, or -0.166 eV/atom (298 K).", "Measured on MnAl3 (phase not stated): formation enthalpy -15.3 kcal/mol (298 K)."], "notes_on_the_results": {"notes": ["The crystal's relaxation moved far from the starting structure.", "Another structure of this formula, one built by analogy with a form of CrAl₃, in space group I4/mmm, lies 88 meV per atom below the crystal. That structure has a formation energy of −0.218 eV per atom and 14.2 Å³ per atom, and is listed with 4 atoms in its primitive cell. On its own mesh of k-points, that structure's gap is zero in r²SCAN."]}, "run_times": {"relaxation_and_ground_state": ["The learned potential PET-OMat, first guess at the structure, which DFT may not use (16 atoms): 8 s on 4 vCPUs (Intel Xeon).", "r²SCAN single point, 4 runs (16 atoms): from 10 s (200 k-points, light settings) to 19 s (54 k-points, spin-polarised) on 4 vCPUs (AMD EPYC), summing to 59 s.", "r²SCAN single point, 32 runs: from 7 s (16 atoms, 180 k-points, spin-polarised, light settings) to 27 s (32 atoms, 96 k-points, spin-polarised, light settings) on 16 vCPUs, summing to 7.8 min.", "r²SCAN relaxation, 6 runs (16 atoms): from 11 s (150 k-points, spin-polarised, 3 steps) to 31 s (160 k-points, spin-polarised, 8 steps) on 16 vCPUs (AMD EPYC), summing to 2.3 min.", "r²SCAN relaxation (16 atoms, 150 k-points, spin-polarised, 2 steps): 2.1 min on 4 vCPUs (Intel Xeon).", "r²SCAN relaxation, 4 runs (32 atoms, spin-polarised): from 50 s (100 k-points, 5 steps) to 99 s (192 k-points, 5 steps) on 16 vCPUs (Intel Xeon), summing to 4.6 min.", "r²SCAN single point, 9 runs (spin-polarised, light settings): from 32 s (16 atoms, 224 k-points) to 2.3 min (32 atoms, 112 k-points) on 4 vCPUs (Intel Xeon), summing to 13 min.", "r²SCAN single point, 3 runs (32 atoms, spin-polarised): from 65 s to 68 s (both of those: 192 k-points) on 16 vCPUs (Intel Xeon), summing to 3.3 min.", "r²SCAN single point with band energies (16 atoms, 392 k-points, bands at 195 k-points, spin-polarised): 70 s on 4 vCPUs (Intel Xeon).", "Together these used 6.0 vCPU-hours."]}}